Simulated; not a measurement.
{"formula": "RbKS", "space_group": "Pnma", "property": "point defect", "of": {"defect": "Cl on S's site"}, "method": {"name": "DD-RSH-CAM supercell at one k-point, with the atoms held where r²SCAN+rVV10 left them after a search in PBEsol, and corrected for its size", "program": "VASP 6.6.1, with our DFT code for the band gap and the permittivities, and pydefect 0.10.1 for the correction", "known_error": "Seventeen donors' levels were 0.19 eV from measured ones on average, but the six deeper than 0.1 eV were 0.4 off and the worst 1.7."}, "notes": ["Charges from +1 to −1 were calculated, in a supercell of 48 atoms whose images lie 12.4 Å apart. There, at one mean-value k-point, away from Γ, VASP relaxed ten defect structures with PBEsol, and then, with r²SCAN+rVV10, the best at each charge that the defect held. A relaxation stops, often at its first step in the second functional, once it is predicted to gain under 4 meV more in the first or 8 meV in the second, and that gain is counted. One that runs out of steps may have up to 50 meV left. The size correction (after Kumagai and Oba) uses a static permittivity of 7.3 to 8.0 by axis.", "The remaining notes are on the crystal's structure and ground state.", "The gap in r²SCAN+rVV10 is typically 20 to 30% too narrow, by our tests."], "caution": "Some of these results are doubtful; see the notes after them.", "values": {"stable_charges": null, "transition_levels": null}, "structure": {"cell": {"a": 8.135, "b": 4.977, "c": 9.38}, "sites": [["Rb", "4c", 0.0209, 0.25, 0.1821], ["K", "4c", 0.1502, 0.25, 0.576], ["S", "4c", 0.2635, 0.25, 0.8923]], "relaxed_in": "r²SCAN+rVV10", "starting_structure": "a calculated one from the Materials Project"}, "ground_state": {"method": "r²SCAN+rVV10", "program": "our DFT code", "energy_above_hull_meV_per_atom": 0, "magnetic_order": "none"}, "notes_on_the_results": {"notes": ["VASP then ran DD-RSH-CAM on two of the defect's structures and on the perfect cell, with the atoms held. Those are the states that were stable in r²SCAN or might become so, and the hybrid hasn't tested any other charge. The valence-band top is the perfect cell's highest level, moved by r²SCAN's step from its k-point to the true top, and the gap of 4.7 eV is DD-RSH-CAM's by our DFT code. DD-RSH-CAM's share of exact exchange falls from 100% at short range to 31% at long range, which is the inverse of the crystal's electronic permittivity, and is half way between at 0.4 Å.", "Its levels in DD-RSH-CAM aren't settled, since at a charge of 0 a carrier has a wide orbital, which in so small a cell gains up to 0.5 eV too much by exchange with itself.", "Counting from the valence-band top, the study from r²SCAN+rVV10's energies, in HSE06's gap of 3.4 eV, has (+1/0) shallow, about 0.075 eV from the conduction-band bottom by a hydrogen-like model.", "These further numbers aren't settled. By DD-RSH-CAM's own states, at +1 and 0, (+1/0) lies 0.28 eV below the conduction-band bottom. The energy of so spread an electron depends on the cell. At its one k-point, the perfect crystal's lowest empty level lies 0.55 eV above the conduction-band bottom, and the electron gains up to 0.47 eV by exchange with itself.", "The remaining notes are on the crystal's structure and ground state.", "Learned potentials relaxed some other structures of this formula and put them higher, and DFT didn't calculate them, so one may still be lower."]}, "run_times": {"this_property": ["Our DFT code, r²SCAN DFPT permittivity and Born charges with their ground state (12 atoms, 54 k-points, further k-points of its own for the field's response): 13 s on 16 vCPUs (AMD EPYC).", "Our DFT code, RPA@r²SCAN dielectric matrix at one q-point with its ground state (12 atoms, 2 k-points, 1,584 empty bands, 150 eV screening cutoff): 61 s on 16 vCPUs (Intel Xeon).", "Our DFT code, DD-RSH-CAM single point (12 atoms, 45 k-points): 78 s on 16 vCPUs (AMD EPYC).", "Our DFT code, r²SCAN single point, 2 runs (12 atoms): 12 s (24 k-points) and 26 s (108 k-points) on 4 vCPUs (AMD EPYC).", "Our DFT code, r²SCAN single point with band energies (12 atoms, 24 k-points, bands at 54 k-points): 8 s on 16 vCPUs (AMD EPYC).", "Our DFT code, r²SCAN single point with band energies (12 atoms, 24 k-points, bands at 4 k-points): 13 s on 4 vCPUs (AMD EPYC).", "Our DFT code, HSE06 single point (12 atoms, 45 k-points): 69 s on 16 vCPUs (AMD EPYC).", "Our DFT code, r²SCAN single point with band energies (12 atoms, 54 k-points, bands at 4 k-points): 10 s on 4 vCPUs (AMD EPYC).", "Our DFT code, r²SCAN DFPT Γ-point phonons, permittivity and Born charges with their ground state (12 atoms, 54 k-points, further k-points of its own for the field's response): 37 s on 16 vCPUs (AMD EPYC).", "pydefect, finite-size charge corrections, 10 runs: 2 to 3 s each on 4 vCPUs (AMD EPYC), summing to 23 s.", "Its runs, timed or not, include those on the perfect crystal, and the semilocal search for the defect's structures."]}}